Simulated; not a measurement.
{"formula": "C12H8CdN10S2", "space_group": "Aea2", "property": "lattice thermal conductivity", "of": {"temperature_K": 600}, "method": {"name": "the phonons' Boltzmann equation with three-phonon, four-phonon and isotope scattering, and wave-like tunnelling between branches, on forces from r²SCAN+rVV10", "program": "The DFT code, phono3py 4.13 and FourPhonon 1.3, with our own scripts for the force constants", "known_error": "In our tests near 300 K, some in PBEsol, crystals that were too anharmonic for this method or had imaginary modes came out at 0.3 to 4 times the measured value."}, "notes": ["An element's sites are numbered in the order in which the structure lists them.", "Wavevectors q are in the reciprocal axes of the conventional cell. After ≡ comes the shortest equivalent one.", "The remaining notes are on the crystal's structure and ground state.", "The gap in r²SCAN+rVV10 is typically 20 to 30% too narrow, by our tests."], "caution": "Some of these results are doubtful; see the notes after them.", "structure": {"cell": {"a": 8.425, "b": 18.765, "c": 10.245}, "sites": [["Cd", "4a", 0, 0, -0.0037], ["C", "8b", 0.1179, 0.178, 0.165], ["C", "8b", 0.1682, 0.2403, 0.221], ["C", "8b", 0.191, 0.3987, 0.0097], ["C", "8b", 0.2031, 0.1186, 0.8096], ["C", "8b", 0.2178, 0.2379, 0.8209], ["C", "8b", 0.2498, 0.0123, 0.752], ["N", "8b", 0.1533, 0.1782, 0.8653], ["N", "8b", 0.1562, 0.0497, 0.1739], ["N", "8b", 0.1625, 0.0509, 0.8355], ["N", "8b", 0.1696, 0.4065, 0.5093], ["N", "8b", 0.1853, 0.1178, 0.2107], ["H", "8b", 0.0307, 0.1724, 0.0881], ["H", "8b", 0.1183, 0.2904, 0.1885], ["H", "8b", 0.1771, 0.2867, 0.8668], ["H", "8b", 0.2455, 0.4549, 0.2471], ["S", "8b", 0.0015, 0.3862, 0.0109]], "relaxed_in": "r²SCAN+rVV10", "starting_structure": "a measured one from the Crystallography Open Database"}, "values": {"conductivity_W_per_m_K": null}, "ground_state": {"method": "r²SCAN+rVV10", "program": "dft", "energy_above_hull_meV_per_atom": 256, "magnetic_order": "none"}, "notes_on_the_results": {"notes": ["The conductivity isn't settled, since the calculation gives its phonons a mean width of 42.2% of their frequencies, counting none as over 100%, which is too wide for the method, whose limit is 8%. That width may be the method's error, since the crystal has stiff bonds, with phonons up to 3260 cm⁻¹, and where such bonds swing, as in a molecular ion, this method can overstate four-phonon scattering. Without four-phonon scattering, whose calculated rates are unsure once they are so high, the mean width would be 4.9%. The fitted force constants give no imaginary phonon.", "Much of the heat would pass by tunnelling between modes, which this method overestimates in a crystal of weakly bound layers, chains or molecules. The solution itself came to 2.05 W/(m K), as a mean over directions. That and the figures below may be far off, and count as no values. In our tests, crystals that were too anharmonic mostly came out at 0.4 to 0.9 times their measured conductivities, but CuI at 4 times. The force constants were fitted to the forces in 70 randomly displaced supercells, with Born charges found by perturbation theory with r²SCAN.", "By direction, the solution came to 2.01 W/(m K) along a, 2.98 along b and 1.16 along c. The lowest isn't settled, since much of it is tunnelling between modes, which this method overestimates across weakly bound layers or chains.", "The heat capacity is 2.29 MJ/(m³ K). In displacements as large as classical thermal motion's, the cubic forces are 17% of the harmonic ones. The strongest bonds set that figure, which says little of a loosely held atom. Over all the modes, most of which carry little heat, the phonons' widths are on average 42.2% of their frequencies, and would be 4.9% without four-phonon scattering. Four-phonon collisions make 56% of the scattering of those that carry the heat.", "Half of the heat is carried by phonons below 27 cm⁻¹, and nine tenths below 183, in a spectrum that reaches 3260 and whose widest gap runs from 2099 to 3158. Half is carried by free paths of over 0.57 nm, in modes that hold 0.42% of the heat capacity. Half is carried by phonons that are faster than 1.4 km/s, and half by those that live longer than 0.44 ps. These medians follow whichever modes still carry the heat, so more scattering can raise them.", "By frequency, in steps of 50 cm⁻¹ from zero, the shares of the heat are 63, 9, 7, 12, 0, 2, 0, 0 and 3%, with 5% above 450. By branch, counted from the lowest at each wavevector, the first 6 carry 34, 18, 9, 2, 1 and 1%, and the other 192 together 37%.", "These are the 8 modes with the largest shares of the heat on this mesh of 90 wavevectors, each with its number of equivalent wavevectors, its frequency, speed and lifetime, and their joint share: branch 1 at q = (0, 0, 1/3), ×2, 20 cm⁻¹, 1.8 km/s, 2.0 ps, 6.9%; branch 1 at q = (1/5, 0, 0), ×2, 14 cm⁻¹, 1.8 km/s, 2.7 ps, 6.5%; branch 1 at q = (0, 1/3, 0), ×2, 10 cm⁻¹, 1.4 km/s, 5.8 ps, 5.7%; branch 2 at q = (1/5, 0, 0), ×2, 18 cm⁻¹, 2.2 km/s, 1.3 ps, 5.0%; branch 1 at q = (0, 1/3, 1/3), ×4, 22 cm⁻¹, 1.5 km/s, 1.1 ps, 4.5%; branch 3 at q = (1/5, 0, 0), ×2, 33 cm⁻¹, 3.5 km/s, 0.44 ps, 4.0%; branch 2 at q = (1/5, 1/3, 0), ×4, 20 cm⁻¹, 1.9 km/s, 0.78 ps, 3.6%; branch 1 at q = (1/5, 1/3, 0), ×4, 18 cm⁻¹, 1.4 km/s, 1.2 ps, 2.9%. The modes nearest Γ also stand for the longer waves that the mesh misses, so their shares, and those of the lowest frequencies, depend on the mesh. The four-phonon rates are sampled at random, so the lifetime and share of a mode that is scattered mostly that way can be far off.", "It would be 5% higher without four-phonon scattering, the same with one isotope of each element, and the same by relaxation times. Tunnelling between modes gives 99% of it, or 2.0 W/(m K), which is left out of the shares of the heat above. In grains of 100 nm, whose walls scatter every phonon, it is 2.05 W/(m K), or 100% as much. That includes 2.0 W/(m K) of tunnelling, which was calculated again with the walls' scattering added to the modes' widths. Of the heat in those grains, tunnelling aside, half is carried below 30 cm⁻¹ and nine tenths below 184, and the lowest three branches carry 60%. Tunnelling isn't calculated again for the mean values without four-phonon scattering and with one isotope of each element, but is held at 2.0 W/(m K).", "By the fitted force constants, the lowest optical mode at Γ is 39 cm⁻¹, with 50% of its kinetic energy on C (20% on C5 and 17% on C2), 24% on N (13% on N1) and 14% on Cd; and the lowest mode of the waves that double the cell, at the zone-boundary point q = (0, 0, 1) ≡ (0, 1, 0), is 17 cm⁻¹, moving the atoms mostly along a, with 29% of its kinetic energy on Cd, 26% on N, 24% on S and 21% on C. Under 40 cm⁻¹ the fit can be off by tens of cm⁻¹, and can hide a weak instability. A mode can be low because its atoms are heavy, so these shares needn't show which atom is held most loosely.", "At 600 K its phonons are strongly damped. Heat then also shifts their frequencies, which is left out, and can change the value by a third or more. The widths and the four-phonon share may be too high, and the conductivity too low, since the crystal has stiff bonds, with phonons up to 3260 cm⁻¹, and where such bonds swing, as in a molecular ion, this method can overstate four-phonon scattering. Hydrogen's zero-point motion is large, and its effect on the force constants is left out. In our test, r²SCAN gave LiH 1.5 times its measured conductivity, and NaH 3 times a pressed pellet's.", "In its harmonic spectrum, by frozen waves, a mode at Γ or on the zone's boundary is too soft, beside the calculation's noise, to be sure of its frequency or that it's real."]}, "run_times": {"this_property": ["Drawing of randomly displaced supercells: 15 s on 4 vCPUs (Intel Xeon).", "r²SCAN+rVV10 single point, 74 runs: from 9 s (198 atoms, 2 k-points) to 2.5 min (330 atoms, 4 k-points) on 16 vCPUs, summing to 47 min.", "r²SCAN DFPT permittivity and Born charges with their ground state (66 atoms, 24 k-points, further k-points of its own for the field's response): 89 s on 16 vCPUs (Intel Xeon).", "phono3py and FourPhonon, phonon Boltzmann transport with three-phonon scattering and randomly sampled four-phonon processes, after a fit of force constants to given forces (66 atoms, 90 three-phonon q-points): 44 min on 32 vCPUs (AMD EPYC).", "Together these used 36 vCPU-hours."]}}